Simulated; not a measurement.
{"film": "amorphous InGaZnO₄ of low density (5.53 g/cm³)", "defect": "an oxygen vacancy", "method": "Plane-wave PAW DFT in VASP 6.6.1, with the potentials In_d, Ga_d_GW, Zn, O and H, at 450 eV, in a periodic amorphous cell of about 72 metal atoms, made self-consistent at the one k-point (¼, ¼, ¼). Each run begins with a rough one in PBEsol, which in a charged cell gives a BRMIX warning, as it starts from neutral atoms. Every run is a single point at a structure that r²SCAN relaxed in our DFT code, in a cell that a learned potential had quenched. A defect's structure is a minimum from a search about one site. It needn't be the lowest there, nor its charge the stable one. The cell has one defect for about 100 O, and a uniform background cancels any charge. Its O are matched to the perfect film's by the least movement, which also names any vacant site, and a distance from the defect is from the nearest of that site and its H. r²SCAN and LAK are meta-GGAs, and HSE06 is a screened hybrid. A quadrupole coupling, as NMR sees it, is C_Q = eQV_zz/h, where V_zz is the largest principal value in size of the electric field gradient at the nucleus, with the atoms at rest and no spin. η is that tensor's asymmetry, from 0 to 1, and near 1 the sign of C_Q means little. Q is 2.85783 for ²H, −25.58 for ¹⁷O, 772 for ¹¹⁵In, 107 for ⁷¹Ga and 122 for ⁶⁷Zn, in mb (Pyykkö, Mol. Phys. 116, 1328, 2018), the last good to 8%. The cores are frozen, so their polarisation is left out. The atoms described are any H, any hydroxyl's O, the nearest metal to any H on metal and, where electrons are trapped, the nearby metal or pair of metals whose spheres gain most s electrons in r²SCAN. Beside an H, those must also match the metals that hold the electrons in our DFT code. If that leaves no O or no metal, the most changed one is added, which is that within 4 Å whose 1s level the defect moves most, up or down. In, Ga and Zn count as bonded to O within 2.65, 2.35 and 2.5 Å, and to H within 2.45, 2.2 and 2.25, and H to O within 1.3.", "film's_making": "The film is modelled by 8 cubic, periodic and stoichiometric cells of 168 atoms, with no surface and no hydrogen of their own. A learned potential cooled each from a melt, at 10 K/ps from 1,900 to 700 K, in a swollen box that it then released, which left it less dense, with wider voids. r²SCAN relaxed the cells to zero pressure, though a cube keeps a shear stress of about 1 GPa, and aged them: it put a vacancy (neutral, and +2) or a proton at each O, or a hydride beside each metal atom, relaxed, undid that and relaxed again, and kept any form that was over 0.04 eV lower with no O–O or metal–metal bond. A wider search can still find lower ones. A sputtered or ALD film isn't made so, and its structure may differ.", "known_errors": "Against PySCF's r²SCAN with all electrons in 11 small molecules, the gradients at In, Ga and Zn were on average 10 to 12% too small with the usual potentials, and 2 to 4% with semicore ones, which free the next s and p shells. With either they were about 4% too small at O, and 3% too large at H. In four cells of amorphous InGaZnO₄, semicore potentials raised In's by 10%, Ga's by 9% and Zn's by 4%. No value here is corrected for that. In five defects' cells with the usual potentials, a cutoff of 600 eV or four k-points moved an element's in r²SCAN by under 1% on average. No larger cell was tried, and no second code has repeated a film.", "lab_check": "Against seven measured couplings of Zn, Ga and O in crystalline oxides and hydroxides, r²SCAN's median miss was 20%, which misses our bar of 15%, LAK's 20% and HSE06's 18%. r²SCAN's were 20 to 26% too small at three Ga, 43% at the one Zn, and up to 17% too large at three O. With semicore potentials, which we tried afterwards, its median miss was 18%. We found none at In or H, or in a film.", "series": "Quadrupole couplings: oxygen vacancies in amorphous InGaZnO₄ of low density (5.53 g/cm³)", "cell": {"name": "cell 7, site 120", "atoms_with_no_defect": "In24 Ga24 Zn24 O96", "side_Å": 13.14, "film's_density_g/cm³": 5.53}, "charge": "0", "metals_about_the_vacant_site_in_the_perfect_film": "In2Ga2", "atoms_within_4_Å_of_the_defect_or_described_below,_by_their_numbers_in_this_cell,_xyz_in_Å": "the vacant site: 0.00 0.00 0.00; Ga 43: -0.34 -1.30 1.04; In 15: -1.48 0.13 -1.03; O 95: 2.04 0.76 -0.98; In 17: 1.05 2.14 0.17; O 90: 1.04 -2.15 0.11; Ga 37: 1.92 -1.09 -1.14; O 150: -1.34 2.29 -0.02; O 126: -0.25 -1.10 2.89; O 140: 0.46 2.22 2.13; O 149: -1.62 -2.10 -1.90; In 2: -1.62 1.92 2.09; O 161: -1.62 -2.73 0.83; O 144: -2.75 0.20 2.14; O 116: -1.63 0.79 -3.00; O 107: -3.49 -0.47 -0.55; O 78: 1.48 -1.65 -2.81; Zn 52: -0.31 -2.15 -3.31", "nuclei": [{"nucleus": "¹⁷O of atom 116", "is": "the most changed O within 4 Å", "neighbours_(and_how_many_O_each_metal_has)": "Ga at 1.94 Å (5 O), In at 2.08 Å (4 O), In at 2.19 Å (6 O)", "from_the_defect_Å": 3.5, "in_the_perfect_film": "Ga at 1.98 Å (5 O), In at 2.08 Å (5 O), In at 2.24 Å (6 O), Zn at 2.30 Å (5 O)", "moved_from_there_Å": 0.27, "in_the_perfect_film_in_r²SCAN": {"C_Q_MHz": 3.1, "η": 0.62}, "C_Q_MHz": {"r²SCAN": 4.73, "LAK": 4.4, "HSE06": 4.99}, "η": {"r²SCAN": 0.46, "LAK": 0.46, "HSE06": 0.47}}, {"nucleus": "¹¹⁵In of atom 15", "is": "a metal with a share of the trapped electrons", "neighbours": "O at 2.08, 2.16, 2.38 and 2.40 Å; nearest metal Ga at 2.76 Å", "from_the_defect_Å": 1.81, "in_the_perfect_film": "O at 2.07, 2.08, 2.11, 2.16 and 2.49 Å; nearest metal Zn at 3.18 Å", "moved_from_there_Å": 0.39, "s_electrons_gained_in_r²SCAN": 0.14, "in_the_perfect_film_in_r²SCAN": {"C_Q_MHz": 150, "η": 0.27}, "C_Q_MHz": {"r²SCAN": -325, "LAK": -335, "HSE06": -350}, "η": {"r²SCAN": 0.45, "LAK": 0.43, "HSE06": 0.43}}, {"nucleus": "⁷¹Ga of atom 43", "is": "a metal with a share of the trapped electrons", "neighbours": "O at 1.86, 1.87 and 1.94 Å; nearest metal In at 2.76 Å", "from_the_defect_Å": 1.69, "in_the_perfect_film": "O at 1.82, 1.88, 1.89 and 1.90 Å; nearest metal Ga at 3.01 Å", "moved_from_there_Å": 0.25, "s_electrons_gained_in_r²SCAN": 0.07, "in_the_perfect_film_in_r²SCAN": {"C_Q_MHz": -18.4, "η": 0.85}, "C_Q_MHz": {"r²SCAN": -15.2, "LAK": -14.7, "HSE06": -15.8}, "η": {"r²SCAN": 0.63, "LAK": 0.82, "HSE06": 0.63}}], "other_atoms_within_4_Å": {"columns": "the atom (and its neighbours), its distance from the defect in Å, C_Q in MHz in the perfect film in r²SCAN, the same here in r²SCAN, LAK and HSE06, and η here in r²SCAN", "rows": ["O 95 (InGaZn) 2.38 4.29 5.63 5.17 5.90 0.66", "In 17 (5 O) 2.39 -337 304 302 320 0.69", "O 90 (Ga2, was InGa3) 2.39 -3.64 4.01 3.73 4.16 0.82", "Ga 37 (4 O, was 5 O) 2.48 -16.7 13.9 14.0 14.5 0.48", "O 150 (In3Ga, was In2Ga) 2.65 5.54 2.77 2.51 2.83 0.83", "O 126 (InGaZn) 3.10 -4.48 -4.87 -4.63 -5.02 0.88", "O 140 (In3) 3.11 4.97 4.48 3.99 4.82 0.20", "O 149 (In2Zn2) 3.26 2.98 2.86 2.70 2.97 0.64", "In 2 (5 O) 3.27 132 149 147 156 0.99", "O 161 (In2GaZn) 3.28 3.54 3.55 3.41 3.68 0.41", "O 144 (In3) 3.49 4.48 4.86 4.46 5.15 0.92", "O 107 (In2GaZn) 3.57 4.50 3.74 3.50 3.89 0.26", "O 78 (InGaZn) 3.58 5.44 4.98 4.69 5.16 0.53", "Zn 52 (4 O, was 5 O) 3.96 24.7 29.3 29.9 29.9 0.53"]}, "run_times": ["r²SCAN ground state, with core levels and field gradients, in VASP, 2 runs (167 to 168 atoms): 669 to 681 s each on 16 vCPUs (Intel Xeon).", "LAK ground state, with core levels and field gradients, in VASP (167 atoms): 790 s on 16 vCPUs (AMD EPYC).", "HSE06 ground state, with core levels and field gradients, in VASP (167 atoms): 2,716 s on 16 vCPUs (Intel Xeon)."]}